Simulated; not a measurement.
{"title": "F• breaking the Si–Si back bond of (*Si)₂SiF₂, on Si(111), with one F on each top Si atom (after 1 F₂)", "sort": "a radical's attack on a back bond", "process": "chemical etching, by neutral molecules or atoms in a vacuum, with no ions, light or solvent", "equation": "(*Si)₂SiF₂ + F(g) → (*Si)SiF₃ + *Si•", "notation": "A star marks an atom that is bound to the rest of the solid, a dot a dangling bond, and (g) one molecule or atom in the gas.", "surface": "Si(111), with one F on each top Si atom. The surface had already been through (*Si)₃SiF + F₂(g) → (*Si)₂SiF₂ + *SiF. Each earlier step gave the lowest such product that a search found, whatever its barrier.", "molecules": ["F, fluorine atom"], "series": [{"series": "A radical breaks one of a surface atom's bonds (the surface: Si(111), with one F on each top Si atom; the site: 1; the bond: to *Si (a back bond); the atom's end groups: F₂; the atom's bonds to the solid: 2; the atom that the radical attacks: the reacting one; the earlier steps: 1 × F₂)", "what_changes": "the etchant", "here": "F"}, {"series": "A radical breaks one of a surface atom's bonds (the etchant: F; the atom's end groups: F₂; the atom's bonds to the solid: 2; the atom that the radical attacks: the reacting one; the earlier steps: 1 × F₂; the kind of bond: one to the solid)", "what_changes": "the surface and its site, and where an atom has unlike bonds the one that breaks", "here": "Si(111), with one F on each top Si atom; site 1; (*Si)₂SiF₂; bond to *Si (a back bond)"}, {"series": "A radical breaks one of a surface atom's bonds (the etchant: F; the surface: Si(111), with one F on each top Si atom; the site: 1; the atom's end groups at first: F; the atom that the radical attacks: the reacting one; the kind of bond: one to the solid; the earlier steps' gas: F₂)", "what_changes": "the number of earlier steps on that atom", "here": "1, (*Si)₂SiF₂, bond to *Si (a back bond)"}, {"series": "A radical breaks one of a surface atom's bonds (the etchant: X; the surface: Si(111), with one X on each top Si atom; the site: 1; the bond: to *Si (a back bond); the atom's end groups: X₂; the atom's bonds to the solid: 2; the atom that the radical attacks: the reacting one; the earlier steps: 1 × X₂)", "what_changes": "the halogen X", "here": "F"}], "method": {"slab": "The slab was cut from the bulk crystal, with 3 bilayers and an H-capped back. The lowest bilayer and its H are held. For this record DFT relaxed all but the 27 held atoms of the slab's 74 (Si₅₄H₉F₁₁), in a periodic cell of 11.53 by 11.53 Å at 120° (1.15 nm²) that is 25 Å high.", "dft": "Plane-wave PAW DFT, with a cutoff of 570 eV (around which the plane waves fade out), a 2×2 mesh of k-points shifted from Γ by 0.5 and 0.5 of a step, Gaussian smearing of 0.01 eV and a dipole correction. Each gas is one molecule in a box, at the same cutoff. Structures were converged on r²SCAN+rVV10's own forces, to 0.03 eV/Å unless a doubt says otherwise, by our optimiser, in which a learned potential only chooses the next point. Each energy is then a single point with a search for lower electronic states, magnetic ones included. The values in HSE06-D3(BJ), rev-vdW-DF2 and RPBE are such single points on r²SCAN+rVV10's structures, and not those methods' own minima or saddles. RPBE has no dispersion term, so can put a state that dispersion binds, as it does a large adsorbed molecule, far too high.", "search": "Paths were searched with the potential PET-MAD (PET-MAD-S 1.6, learned from r²SCAN without spin), with D3(BJ) added. From 2 choices of reacting atoms it relaxed 98 poses with the bonds half made, tried to climb from 4 of them to saddles, and drove the bonds from 10 other starts, and found 14 paths, repeats included. The lowest paths, if any, were then tried in DFT. A lower path, or another reaction altogether, may exist. Any barrier between the gas and the path's start wasn't searched for in DFT. Beside those counts, a second search from 24 new starts, with another learned potential, offered DFT no further path. Paths that begin after some other reaction were refused. The lowest product was also sought by a second search, from new starts. Products with no other broken bond were also sought from every side of the bond. DFT's best path from those searches strayed from the named mechanism, with its top at -3.24 eV from the reactants apart in r²SCAN+rVV10. In a further try DFT led the etchant to the bond along 5 open lines, which PET-MAD had helped to choose. On a line, one of the etchant's atoms was held near points 0.2 Å apart while the rest relaxed roughly, and was then let go. Saddles were sought freely from the humps of any line that ended as asked. Of 5 starts, 5 gave the step's new bonds with no other change, and none took the etchant to another atom or bond. The path that is given came from that try.", "clusters": "A value “on a cluster” is the slab's in HSE06-D3(BJ), plus the named method's less HSE06-D3(BJ)'s on H15F4Si7, which is cut from each structure around the reacting atoms, with H on its 15 cut bonds. A gas is its own cluster. Those runs are the DFT code's, all-electron and scalar-relativistic, with the functionals in x2c-TZVPPall with added diffuse functions, and with no counterpoise correction. CCSD(T) is on restricted Hartree–Fock orbitals, with a frozen core and frozen natural orbitals, in x2c-TZVPPall, and MP2 adds the step to x2c-QZVPPall with diffuse functions, without extrapolating. Whatever the cluster leaves out, such as most of a molecule's binding by dispersion, stays the hybrid's. As a test of the cut, the change from r²SCAN+rVV10 to HSE06-D3(BJ) in the reaction energy differs by 0.03 eV between cluster and slab, or 1% of that value.", "zero_point_terms": "They are harmonic, from the vibrations of 10 atoms at and around the reacting bonds, with all the others held.", "warnings": "The optimiser's points go through the program's interface for dynamics, which can warn of a trajectory's energy whenever the search jumps to an unrelated structure. A real change of electronic state at a given structure shows against its single point, and is then listed as a doubt."}, "known_errors": ["For five abstractions of H from silanes and germane by H or Br atoms in the gas, whose measured activation energies are 0.03 to 0.22 eV, r²SCAN+rVV10 and HSE06-D3(BJ) gave no barrier, and CCSD(T) on r²SCAN+rVV10's paths was 67% too low, so all missed our mark. The highest step of one atom's removal didn't predict the measured activation energies of eight whole etches of Si and SiO₂, and missed our mark. Three of those, all by halogens or their atoms, had a stage for which no path to a stable product was found, and the other five were off by 0.8 eV on average (about 80%).", "In a random 44 steps with a whole barrier, a harder search from another seed moved that by a mean 0.04 eV (3%), and lowered no highest saddle by over 0.05 eV, but in two it found only a barrier 0.3 or 0.5 eV (5 or 48%) higher. Of eight with a partial or stray path, it lowered one by 1.05 eV (75% of those barriers' mean). Of 11 with no barrier, it gave a saddle in one. ", "Energies are electronic ones, extrapolated to no smearing, with no zero-point, thermal or entropy terms and no spin–orbit coupling. They hold for this slab and coverage, and the slab's size wasn't varied for this case.", "A surface that earlier steps prepared may not be in its lowest form. "], "doubts": ["Semilocal DFT spreads an unpaired electron too widely, which usually lowers a radical's barriers, and can remove them.", "The full, ordered layer is an idealised ending.", "In the surface before the step F74 lies 1.7 Å under Si46, where it may not get directly from the gas.", "Some of these results are doubtful; see the notes after them."], "reacting_bonds": {"mechanism_searched": "The radical binds to the reacting Si atom, and the bond parts. An attack on the bond's other atom is another step.", "site_and_mechanism": "directly", "bonds_to_form": ["Si46–F75"], "bonds_to_break": ["Si46–Si37"]}, "outcome": "No barrier was found along this path. DFT followed it to the reacted state. It starts 0.19 eV below the reactants apart, with the gas's nearest atom 3.0 Å from one of the surface's. The etchant was led in along one line, and was let go 2.2 Å from the atom at which it was aimed. From any point to a later one the energy rose by no more than 0.01 eV. A free etchant may well be drawn to another atom first.", "values": [{"quantity": "barrier from the path's start to its end", "definition": "No saddle was found, in r²SCAN+rVV10. The other methods didn't test that.", "eV": {"r²SCAN+rVV10": 0.0}}, {"quantity": "reaction energy", "definition": "The energy of the path's end less that of the reactants apart. It's negative where the step releases energy. The product is the minimum in which this path ends, and may not be the lowest.", "eV": {"r²SCAN+rVV10": -4.35, "CCSD(T) on a cluster": -4.21, "HSE06-D3(BJ)": -4.09, "rev-vdW-DF2": -4.36, "RPBE": -3.97, "ωB97M-V on a cluster": -4.19}, "agreement": "The slab's 3 methods with dispersion agree on the sign, and span 0.27 eV, or 6% of r²SCAN+rVV10's value. RPBE, without dispersion, has the same sign as r²SCAN+rVV10.", "zero_point_term_to_add_eV": {"r²SCAN+rVV10": 0.07}}], "notes": ["A separate search over sites and conformers found no product of this equation alone that lies more than 0.05 eV below this path's."], "states": {"about": "All of these are r²SCAN+rVV10's, unless a key names another method. An atom's number is its place in the cell, and a bonded neighbour is any atom within about 1.3 times the sum of the covalent radii, which at a saddle can be a mere contact. Energies count from the surface before the step, with any arriving gas far away. Bader's charges are left out where their basins were doubtful, and on a slab with covalent bonds between like atoms, where their signs can mislead. Löwdin's are on another scale, and are too positive by the electrons that their orbitals miss, as their mean shows. Atoms' moments are Hirshfeld's. A slab's gap and edges are those of the whole thin slab at its k-points, surface states and underside included, so they aren't the material's own. Those points omit Γ, so they can overstate even the slab's gap, and serve only to compare states. The dipole is the whole cell's, and is positive where its positive end is on top.", "in_order": [{"state": "the surface before the step", "is": "a minimum", "lengths_Å": {"Si46–Si37": 2.36}, "bonded_neighbours_Å": {"Si37": "Si49 2.33, Si50 2.34, Si46 2.36, Si31 2.40", "Si46": "F64 1.60, F73 1.60, F74 2.25, Si37 2.36, Si45 2.36"}, "loewdin_charges_e": {"Si37": -0.13, "Si46": 1.27, "mean of all atoms": 0.05}, "gap_eV": {"r²SCAN+rVV10": 1.25, "HSE06-D3(BJ)": 1.7}, "band_edges_from_the_vacuum_eV": {"r²SCAN+rVV10": {"highest_filled": -6.83, "lowest_empty": -5.57}, "HSE06-D3(BJ)": {"highest_filled": -7.22, "lowest_empty": -5.52}}, "dipole_e_Å": -1.23}, {"state": "the arriving gas", "is": "an atom of F", "bonded_neighbours_Å": {"F75": "none"}, "loewdin_charges_e": {"F75": 0.0, "mean of all atoms": 0.0}, "moments_muB": {"molecule": 1.0, "F75": 1.0}}, {"state": "the path's start", "is": "no minimum, but the outer end of the line along which the etchant was led", "energy_eV": -0.19, "lengths_Å": {"Si46–F75": 3.76, "Si46–Si37": 2.36}}, {"state": "the path's end", "is": "a minimum", "energy_eV": -4.35, "lengths_Å": {"Si46–F75": 1.57, "Si46–Si37": 3.79}, "bonded_neighbours_Å": {"Si37": "Si31 2.31, Si49 2.31, Si50 2.31", "Si46": "F75 1.57, F64 1.58, F73 1.58, Si45 2.36", "F75": "Si46 1.57"}, "loewdin_charges_e": {"Si37": -0.02, "Si46": 1.7, "F75": -0.45, "mean of all atoms": 0.05}, "moments_muB": {"cell": 1.0, "Si37": 0.5}, "gap_eV": {"r²SCAN+rVV10": 0.8, "HSE06-D3(BJ)": 1.15}, "dipole_e_Å": -1.22}]}, "structures": {"about": "Positions in Å of the reacting groups and the atoms that hold them, with the vacuum along +z. The minima and saddles are r²SCAN+rVV10's. The slab is periodic in its plane, so two bonded atoms may be printed a cell apart.", "the path's start": "Si31 5.75 5.52 11.51; Si37 5.94 5.48 13.90; Si45 3.99 2.11 13.91; Si46 4.51 4.06 15.13; Si49 7.90 4.39 14.56; Si50 5.86 7.72 14.58; F64 5.42 3.54 16.33; F73 3.29 4.78 15.87; F74 3.23 4.79 13.41; F75 3.54 2.99 18.60", "the path's end": "Si31 5.77 5.55 11.39; Si37 5.93 5.52 13.69; Si45 3.91 2.08 14.02; Si46 3.82 3.38 15.98; Si49 7.75 4.35 14.51; Si50 5.76 7.66 14.53; F64 4.84 4.56 16.21; F73 2.38 3.97 16.27; F74 3.27 4.90 14.00; F75 4.09 2.34 17.14"}, "notes_on_the_results": {"doubts": ["A lower electronic state turned up at the path's end, and was relaxed there. The path itself was followed in a higher one."]}, "run_times": ["search for the lowest product with the learned potential PET-MAD and D3(BJ), 2 runs (74 to 75 atoms): 194 to 275 s each on 16 vCPUs (AMD EPYC).", "r²SCAN+rVV10 relaxation, with the learned potential PET-MAD choosing the steps, 11 runs (72 to 75 atoms): 29 to 709 s each on 16 vCPUs (AMD EPYC, Intel Xeon).", "r²SCAN+rVV10 single point, with a search for lower electronic states, 18 runs (72 to 75 atoms): 42 to 593 s each on 16 vCPUs (AMD EPYC, Intel Xeon).", "r²SCAN+rVV10 relaxation of a molecule in the DFT code, with the learned potential PET-MAD choosing the steps, 2 runs (1 to 2 atoms): 16 to 19 s each on 8 vCPUs (AMD EPYC).", "r²SCAN+rVV10 single point of a molecule in the DFT code, with a search for lower electronic states, 2 runs (1 to 2 atoms): 18 to 22 s each on 8 vCPUs (AMD EPYC).", "relaxations with the learned potential PET-MAD and D3(BJ) (74 atoms): 139 s on 8 vCPUs (AMD EPYC).", "search for the step's paths with the learned potential PET-MAD and D3(BJ) (75 atoms): 904 s on 16 vCPUs (AMD EPYC).", "starts for a second search with the learned potential PET-MAD and D3(BJ) (75 atoms): 215 s on 8 vCPUs (AMD EPYC).", "searches for saddles and their ends with a learned potential, and not DFT (75 atoms): 15 s on one shared H100.", "r²SCAN+rVV10 search for saddles and their ends in the DFT code, with the learned potential PET-MAD choosing the steps (75 atoms): 1,761 s on 16 vCPUs (AMD EPYC).", "first guesses at the step's saddles with the learned potential PET-MAD and D3(BJ) (75 atoms): 148 s on 16 vCPUs (Intel Xeon).", "relaxations with a learned potential, and not DFT (75 atoms): 16 s on one shared H100.", "checks of the proposed structures with the learned potential PET-MAD and D3(BJ) (75 atoms): 17 s on 8 vCPUs (Intel Xeon).", "rev-vdW-DF2 single point of a molecule in the DFT code, with a search for lower electronic states (1 atoms): 17 s on 8 vCPUs (AMD EPYC).", "RPBE single point of a molecule in the DFT code, with a search for lower electronic states (1 atoms): 8 s on 8 vCPUs (AMD EPYC).", "HSE06-D3(BJ) single point of a molecule in the DFT code, with a search for lower electronic states (1 atoms): 10 s on 8 vCPUs (AMD EPYC).", "rev-vdW-DF2 single point, with a search for lower electronic states, 2 runs (74 to 75 atoms): 36 to 111 s each on 16 vCPUs (AMD EPYC).", "RPBE single point, with a search for lower electronic states, 2 runs (74 to 75 atoms): 26 to 135 s each on 16 vCPUs (AMD EPYC, Intel Xeon).", "HSE06-D3(BJ) single point, with a search for lower electronic states (74 atoms): 16 s on one H200.", "rev-vdW-DF2 single points on 5 structures in the DFT code, with a search for lower electronic states (75 atoms): 469 s on 16 vCPUs (Intel Xeon).", "RPBE single points on 5 structures in the DFT code, with a search for lower electronic states (75 atoms): 308 s on 16 vCPUs (AMD EPYC).", "HSE06-D3(BJ) single points on 5 structures in the DFT code, with a search for lower electronic states (75 atoms): 65 s on one H200.", "r²SCAN+rVV10 force constants by finite differences in the DFT code, 8 runs (74 to 75 atoms): 334 to 1,877 s each on 16 vCPUs (AMD EPYC).", "r²SCAN+rVV10 force constants by finite differences in the DFT code (1 atoms): 24 s on 8 vCPUs (AMD EPYC).", "search for open lines to the bond with the learned potential PET-MAD and D3(BJ) (75 atoms): 670 s on 16 vCPUs (AMD EPYC).", "r²SCAN+rVV10 search for a direct attack in the DFT code, with the learned potential PET-MAD choosing the steps, 5 runs (75 atoms): 1,151 to 12,146 s each on 16 vCPUs (AMD EPYC, Intel Xeon).", "search for an intact product with the learned potential PET-MAD and D3(BJ) (75 atoms): 325 s on 16 vCPUs (AMD EPYC).", "HSE06-D3(BJ) single point, with a search for lower electronic states (75 atoms): 455 s on 16 vCPUs (Intel Xeon).", "single points of a molecule or a capped cluster in HSE06-D3(BJ), ωB97M-V, r²SCAN+rVV10, in a triple-zeta basis, in the DFT code, 3 runs (1 to 26 atoms): 3 to 68 s each on 8 vCPUs (AMD EPYC, Intel Xeon).", "CCSD(T) of a molecule or a capped cluster in a triple-zeta basis, with MP2 in a quadruple-zeta one, in the DFT code, 2 runs (25 to 26 atoms): 153 to 508 s each on 32 vCPUs (Intel Xeon).", "CCSD(T) of a molecule or a capped cluster in a triple-zeta basis, with MP2 in a quadruple-zeta one, in the DFT code (1 atoms): 5 s on 8 vCPUs (AMD EPYC)."]}